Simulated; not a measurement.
{"formula": "Ba2CaGa2As4", "space_group": "C2/m", "property": "Seebeck coefficient against doping and temperature", "of": {"carriers": "holes"}, "method": {"name": "Boltzmann equation at a constant relaxation time, on HSE06's bands with spin–orbit coupling, as our own script fitted them to its levels and r²SCAN's", "program": "The DFT code and BoltzTraP2 26.3.1", "known_error": "In our tests on 16 doped crystals with gaps under 1 eV in r²SCAN, it missed 66 measured coefficients by 20 μV/K in the median, and nine in ten by under 70."}, "notes": ["BoltzTraP2 interpolated the bands from 518 k-points that symmetry leaves distinct, and misses further points near the edges by about 1 meV.", "The undoped values hang on the gap, and the coefficient above all on the assumption that electrons and holes have the same relaxation time. At 300 K they hold only for a perfect crystal, since a real one's defects can outnumber so few carriers. At 300 K the coefficient can be tens of μV/K off, since the sums count no state over 18 kT from the Fermi level.", "Each mass is that of one parabolic band with as many holes and the same conductivity or Seebeck coefficient. Those are of the holes alone, and count the undoped crystal's own among them.", "The values without an axis are for grains of all orientations side by side. In so low a symmetry the axes are the conductivity's principal ones, which are found anew at each doping and temperature.", "While one sign of carrier conducts, the coefficient depends on how the relaxation time changes with energy, and not on its length. The second set of values has scattering in proportion to the density of states, which in doped crystals missed measurements by more, nearly always falling short, and sometimes had the wrong sign.", "The highest power factor is sought among the dopings of 10¹⁷ to 10²¹ per cm³ that give the coefficient the carriers' own sign, and leave the Fermi level within 0.5 eV of the gap.", "Doping only moves the Fermi level in the static crystal's bands, which is crude at 10²¹ per cm³. Phonon drag and polarons are left out, and whether the crystal can be so doped or so heated isn't calculated."], "caution": "Some of these results are doubtful; see the notes after them.", "values": {"net_doping_per_cm3": [1e+18, 1e+19, 1e+20, 1e+21], "seebeck_coefficient_microvolt_per_K": {"300 K": [572, 375, 190, 53], "600 K": [224, 457, 272, 92], "900 K": [-122, 147, 304, 122]}, "seebeck_coefficient_with_scattering_by_density_of_states_microvolt_per_K": {"300 K": [518, 321, 135, 43], "600 K": [-222, 372, 220, 73], "900 K": [-289, -161, 241, 97]}, "seebeck_coefficient_by_axis_microvolt_per_K": {"best conducting": {"300 K": [566, 369, 181, 44], "600 K": [570, 452, 258, 81], "900 K": [-329, 433, 297, 110]}, "second": {"300 K": [608, 413, 243, 76], "600 K": [-210, 482, 324, 118], "900 K": [386, -141, 323, 144]}, "third": {"300 K": [564, 366, 176, 35], "600 K": [149, 434, 250, 75], "900 K": [-114, 114, 287, 117]}}, "conductivity_over_relaxation_time_1e18_per_ohm_m_s": {"300 K": [0.039, 0.39, 3.9, 35], "600 K": [0.068, 0.37, 3.6, 32], "900 K": [0.66, 0.65, 3.4, 30]}, "conductivity_over_relaxation_time_by_axis_1e18_per_ohm_m_s": {"best conducting": {"300 K": [0.094, 0.94, 9.2, 69], "600 K": [0.11, 0.81, 7.9, 62], "900 K": [1.3, 0.93, 6.8, 56]}, "second": {"300 K": [0.015, 0.16, 1.6, 31], "600 K": [0.082, 0.23, 2.4, 30], "900 K": [0.53, 0.91, 2.7, 29]}, "third": {"300 K": [0.0088, 0.088, 0.86, 5.7], "600 K": [0.015, 0.073, 0.7, 5.0], "900 K": [0.13, 0.13, 0.6, 4.7]}}, "undoped_seebeck_coefficient_microvolt_per_K": {"300 K": -405, "600 K": -212, "900 K": -151}, "undoped_seebeck_coefficient_with_scattering_by_density_of_states_microvolt_per_K": {"300 K": -811, "600 K": -414, "900 K": -296}, "undoped_seebeck_coefficient_by_axis_microvolt_per_K": {"best conducting": {"300 K": -881, "600 K": -480, "900 K": -341}, "second": {"300 K": 493, "600 K": 415, "900 K": 370}, "third": {"300 K": -266, "600 K": -196, "900 K": -135}}, "undoped_conductivity_over_relaxation_time_1e18_per_ohm_m_s": {"300 K": 0.00015, "600 K": 0.069, "900 K": 0.68}, "undoped_conductivity_over_relaxation_time_by_axis_1e18_per_ohm_m_s": {"best conducting": {"300 K": 0.00028, "600 K": 0.14, "900 K": 1.4}, "second": {"300 K": 0.00014, "600 K": 0.057, "900 K": 0.5}, "third": {"300 K": 4e-05, "600 K": 0.016, "900 K": 0.14}}, "undoped_carriers_of_each_sign_per_cm3": {"300 K": 1100000000000000.0, "600 K": 5.5e+17, "900 K": 5.9e+18}, "fermi_level_below_the_valence_band_top_eV": {"300 K": [-0.11, -0.05, 0.03, 0.17], "600 K": [-0.26, -0.15, -0.03, 0.16], "900 K": [-0.31, -0.26, -0.09, 0.14]}, "conductivity_mass_in_electron_masses": {"300 K": [0.71, 0.71, 0.72, 0.8], "600 K": [0.76, 0.76, 0.77, 0.87], "900 K": [0.83, 0.84, 0.84, 0.95]}, "seebeck_mass_in_electron_masses": {"300 K": [1.8, 1.8, 1.9, 1.8], "600 K": [1.9, 1.9, 1.9, 1.6], "900 K": [1.7, 1.7, 1.7, 1.5]}, "highest_power_factor_over_relaxation_time_1e10_W_per_m_K2_s": {"300 K": 17, "600 K": 37, "900 K": 50}, "doping_at_that_power_factor_per_cm3": {"300 K": 4e+20, "600 K": 4e+20, "900 K": 5e+20}, "seebeck_coefficient_at_that_power_factor_microvolt_per_K": {"300 K": 111, "600 K": 162, "900 K": 174}, "gap_of_these_bands_eV": 0.52}, "structure": {"cell": {"a": 15.885, "b": 4.15, "c": 7.72, "beta": 109.42}, "sites": [["Ba", "4i", 0.1259, 0, 0.5521], ["Ca", "2a", 0, 0, 0], ["Ga", "4i", 0.3338, 0, 0.023], ["As", "4i", 0.2106, 0, 0.1816], ["As", "4i", 0.4784, 0, 0.255]], "relaxed_in": "r²SCAN+rVV10", "starting_structure": "a calculated one from the Alexandria database"}, "ground_state": {"method": "r²SCAN+rVV10", "program": "dft", "energy_above_hull_meV_per_atom": 6, "magnetic_order": "none"}, "notes_on_the_results": {"notes": ["The bands are r²SCAN's, corrected by a fit to HSE06's own levels at 38 k-points. Near the edges the fit misses a point that is left out of it by about 3 meV, on average.", "The bands have a gap of 0.52 eV, against a gap of 0.21 eV in r²SCAN with spin–orbit coupling. HSE06 was made self-consistent on a thin k-mesh, which can widen a narrow gap by about 0.05 eV.", "Within 0.3 eV of their top, the valence bands have maxima at a point near k = (1, 0.1, 0) (2 valleys), at the zone-boundary point k = (1, 0, −0.5) (one valley, 0.09 eV lower) and at Γ (one valley, 0.28 eV lower). Here k is in the reciprocal axes of the conventional cell. Valleys with a barrier of under 15 meV between them count as one.", "The undoped crystal's own electrons and holes change the coefficient by 10 μV/K or more up to 10¹⁸ per cm³ at 600 K and up to 10¹⁹ at 900 K, and the second set's often at heavier doping and lower temperature too. Those values, of which some even have their sign reversed, hang on the gap, and on giving electrons and holes the same relaxation time.", "The remaining notes are on the crystal's structure and ground state.", "In r²SCAN+rVV10, a gap as narrow as this crystal's is often half the real one, or less."]}, "run_times": {"this_property": ["r²SCAN single point, 2 runs (9 atoms): 9 s (48 k-points) and 14 s (160 k-points) on 4 vCPUs (AMD EPYC).", "r²SCAN single point with band energies (9 atoms, 96 k-points, bands at 178 k-points): 12 s on 16 vCPUs (AMD EPYC).", "r²SCAN single point with band energies, 2 runs (9 atoms, 96 k-points): 16 s (bands at 15 k-points) and 18 s (bands at 41 k-points) on 4 vCPUs (AMD EPYC).", "r²SCAN+SOC single point with band energies, 9 runs (9 atoms, 80 k-points): from 6 s (bands at 7 k-points) to 43 s (bands at 85 k-points) on 16 vCPUs, summing to 3.6 min.", "Gaussian-process model of a hybrid's correction to the bands, 3 runs: 1 s each on 4 vCPUs (AMD EPYC), summing to 3 s.", "HSE06+SOC single point with band energies, 2 runs (9 atoms, 16 k-points, light settings): 67 s (bands at 18 k-points) and 2.2 min (bands at 13 k-points) on 16 vCPUs.", "BoltzTraP2, band interpolation and Boltzmann transport (9 atoms, 7 bands, 518 irreducible k-points): 16 s on 4 vCPUs (AMD EPYC).", "BoltzTraP2, band interpolation and search for valleys (9 atoms, 7 bands, 518 irreducible k-points): 13 s on 4 vCPUs (AMD EPYC).", "Together these used 2.0 vCPU-hours."]}}